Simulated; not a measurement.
{"formula": "Sr2MnRh3Sn4", "space_group": "P-4m2", "property": "magnetic ground state among collinear orders", "method": {"name": "r²SCAN", "program": "dft", "known_error": "On metals of V to Ni other than oxides and halides in our tests, it told rightly whether a magnet has a net moment or is an antiferromagnet in 82 of 96, made strong magnets' net moments 14% too large on average, and gave moments to 13 of 22 that have no magnetic order. Its competing phases and elements may have used any of our builds. Put on one zero, their energies agreed within 0.13 meV per atom in nine of ten, but about one magnetic run in fifty ended in another state."}, "notes": ["The moments are spins alone, and a site's is that within a sphere whose radius is about 0.4 of its atom's shortest bond.", "A label such as Sn3 counts that element's sites, in the structure's order.", "The values with spin–orbit coupling rest on a further run, with no atom moved and the spins started along c. All the others leave it out.", "Plain r²SCAN's moments in the antiferromagnetic metals that we tested were about right where the measured ones are large, but 1 to 2 μB too high where those are about 2 μB or less. Plain r²SCAN also gives moments, small or large, to many metals that have no magnetic order."], "caution": "Some of these results are doubtful; see the notes after them.", "structure": {"cell": {"a": 4.531, "c": 11.074}, "sites": [["Sr", "2g", 0, 0.5, 0.2497], ["Mn", "1a", 0, 0, 0], ["Rh", "1b", 0.5, 0.5, 0], ["Rh", "2g", 0, 0.5, 0.6254], ["Sn", "1c", 0.5, 0.5, 0.5], ["Sn", "1d", 0, 0, 0.5], ["Sn", "2g", 0, 0.5, 0.8658]], "relaxed_in": "r²SCAN", "starting_structure": "a calculated one from the Alexandria database"}, "values": {"magnetic_order": "antiferromagnetic", "kind_of_order_is_decided_in_this_method": true, "net_moment_μB_per_formula_unit": 0.0, "site_moments_μB": {"Mn": [3.96, -3.96], "Sn3": [0.07, -0.07, 0.0]}, "with_spin_orbit": {"sizes_of_spin_moments_μB": {"Mn": 3.95}}, "without_it_on_the_same_k_points": {"sizes_of_spin_moments_μB": {"Mn": 3.95}}, "list_of_orders": [{"order": "spins opposed in half of the Mn–Mn pairs at 4.56 Å and half at 10.94 Å", "energy_meV_per_magnetic_atom": -12.1}, {"order": "the ground state's order (spins opposed in half of the Mn–Mn pairs at 4.56 Å and all at 10.94 Å)", "energy_meV_per_magnetic_atom": -12.1}, {"order": "spins opposed in half of the Mn–Mn pairs at 4.56 Å and none at 10.94 Å", "energy_meV_per_magnetic_atom": -3.7}, {"order": "spins opposed in none of the Mn–Mn pairs at 4.56 Å and all at 10.94 Å", "energy_meV_per_magnetic_atom": -3.2}, {"order": "parallel spins", "energy_meV_per_magnetic_atom": 0}, {"order": "spins opposed in all of the Mn–Mn pairs at 4.56 Å and all at 10.94 Å", "energy_meV_per_magnetic_atom": 90}]}, "ground_state": {"method": "r²SCAN", "program": "dft", "energy_above_hull_meV_per_atom": 107}, "notes_on_the_results": {"notes": ["By their coarse meshes of k-points, the list's energies can be several meV off.", "Spins are opposed in half of the Mn–Mn pairs at 4.53 Å and in all at 6.41 Å. The spins form alternating (101) layers, 4.2 Å apart.", "This is the lowest state found from seven collinear starts. The list's distances and energies, per Mn, are from rougher runs with fewer k-points, on the structure relaxed from parallel spins. With the two compared states relaxed and with the full k-points, this state lies 7.0 meV per Mn below parallel spins. The list leaves out further states, from +104 up.", "By our own fit to the orders' energies, the couplings compete. So a non-collinear order, which this search leaves out, may be lower.", "In its magnetic order, a distortion strains the crystal by up to 0.3% and shifts atoms by up to 0.01 Å, which is averaged out in the structure that is given."]}}